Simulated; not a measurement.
{"material": "amorphous Hf₆₄Sr₃₆ oxide", "family": "amorphous high-κ oxides", "design": {"base": "Hf", "second": "Sr", "second_percent": 36, "third": null, "third_percent": 0, "fourth": null, "fourth_percent": 0, "nitrogen": 0}, "nominal_atomic_percent": {"Hf": 24.24, "O": 62.12, "Sr": 13.64}, "method": "One cell of this glass, which learned potentials quenched from the melt and DFT then relaxed. One cell's values scatter about the glass's. Springs kept the hot anions from pairing. So fast a quench leaves more disorder than a real glass has, and the composition may really crystallise or unmix. VASP then calculated the cells in r²SCAN+rVV10 at one k-point, without spin. A cell counts as relaxed if no force is over 0.15 eV/Å. A learned potential proposes how the ions follow a strain or a field, and directions in which it slides are pinned. That can leave one cell's modulus a fifth too high. The moduli are Voigt's averages, an upper bound. Neighbours are counted within 1.32 times the cation's usual distance to its three nearest anions, and their means are over the cations. The mean bond length averages each kind of bond's median. The formation energy is from the elements' crystals and molecules, whose runs had their own cutoff and k-meshes, with no correction. The electrons' responses are plain r²SCAN's. The spectrum is of independent electrons on a finer mesh, with the empty bands raised by HSE06's shift. Tauc's line is fitted where α is 30,000 to 200,000 per cm, and no gap is given where it ends well below the cells' lowest transitions. The index is at 633 nm, from ε∞ in a finite field, with that spectrum's dispersion.", "check_against_measurements": {"summary": "Against measurements on dense films and bulk glasses of oxides and oxynitrides, this method's mean error, and its root-mean-square error in a change, were: density 1% low and 5% (45 cases); Young's modulus 18% low and 21% (29 cases); index 1% high and 3% (34 cases); dielectric constant κ 3% low and 37% (76 cases); Tauc gap 13% low and 23% (31 cases, and 1 with no value). Over amorphous materials of all sorts, they were 1% high and 2% for 50 bond lengths, and 1% high and 13% for 53 coordination numbers. No formation energy or thermal conductivity was compared.", "properties": {"density": {"bar": "met", "least_change_taken_as_resolved": "12%"}, "Young's modulus": {"bar": "missed, with an error in a change of 21% (23% among films), against a bar of 11% and 64% for predicting no change", "least_change_taken_as_resolved": "26%"}, "refractive index": {"bar": "missed, with an error in a change of 4.1% among films, against a bar of 3.5% and 19% for predicting no change", "least_change_taken_as_resolved": "7%"}, "dielectric constant κ": {"bar": "missed, with an error in a change of 37% (45% among films), against a bar of 15% and 90% for predicting no change", "least_change_taken_as_resolved": "57%"}, "Tauc gap": {"bar": "missed, with an error in a change of 23%, against a bar of 9% and 39% for predicting no change", "least_change_taken_as_resolved": "26%"}, "mean bond length": {"bar": "missed, with an error in a change of 2.7% among films, against a bar of 2% and 22% for predicting no change", "least_change_taken_as_resolved": "4%"}, "mean coordination number": {"bar": "missed, with an error in a change of 13% (15% among films), against a bar of 10% and 69% for predicting no change", "least_change_taken_as_resolved": "17%"}}}, "atoms_in_the_cell": {"Hf": 24, "O": 61, "Sr": 13}, "density_g_per_cm3": 7.419, "youngs_modulus_gpa": 87.577, "mean_coordination": 6.216, "mean_bond_length_angstrom": 2.272, "formation_energy_ev_per_atom": -3.601, "static_dielectric_constant": 16.981, "refractive_index": 1.941, "tauc_gap_ev": 5.505, "bulk_modulus_gpa": 87.249, "shear_modulus_gpa": 32.857, "electronic_dielectric_constant": 3.664, "hse06_gap_between_levels_at_gamma_ev": 5.101, "failures": [], "structure_from_the_learned_potential": {"cubic_cell_side_angstrom": 11.296, "positions_angstrom": {"Hf": [[5.58, 6.185, 2.597], [4.178, 0.277, 7.268], [9.493, 3.355, 6.102], [3.515, 8.415, 9.511], [7.501, 0.863, 7.011], [2.264, 6.602, 3.495], [3.068, 0.491, 3.77], [10.27, 1.945, 9.044], [7.928, 4.261, 8.968], [5.895, 3.407, 0.21], [3.258, 3.229, 2.106], [5.086, 6.143, 6.156], [9.44, 9.523, 6.669], [5.938, 9.061, 7.664], [9.124, 2.735, 0.954], [8.605, 9.095, 2.003], [2.04, 3.495, 10.227], [0.059, 4.154, 2.672], [0.161, 9.239, 3.377], [6.031, 0.705, 1.973], [8.026, 6.8, 7.393], [1.315, 6.929, 0.326], [4.628, 3.361, 8.036], [3.471, 9.167, 1.483]], "O": [[1.075, 11.203, 3.681], [7.975, 8.754, 8.102], [2.8, 0.721, 5.899], [9.305, 0.2, 7.946], [10.1, 4.076, 4.398], [9.446, 7.552, 6.214], [7.735, 10.531, 5.902], [6.542, 7.642, 6.182], [1.103, 7.891, 4.568], [5.288, 2.793, 2.092], [5.487, 9.003, 9.623], [0.883, 1.861, 9.804], [3.317, 7.522, 0.022], [3.42, 9.888, 3.365], [8.109, 2.075, 5.396], [3.234, 10.231, 8.49], [9.987, 7.897, 2.889], [4.335, 4.262, 6.263], [3.731, 5.149, 2.6], [5.931, 3.736, 9.46], [6.172, 11.104, 8.173], [5.595, 1.896, 6.816], [1.416, 3.281, 1.252], [0.908, 5.882, 1.937], [10.022, 3.838, 9.439], [9.641, 1.303, 10.85], [10.956, 7.503, 10.818], [9.677, 4.62, 1.653], [6.216, 5.286, 0.974], [3.721, 1.704, 8.647], [11.29, 9.631, 7.405], [4.41, 7.512, 7.78], [10.286, 10.33, 1.98], [10.558, 2.23, 2.313], [2.745, 4.079, 8.448], [3.06, 1.086, 1.801], [10.247, 10.059, 4.886], [1.731, 7.781, 8.902], [7.888, 3.771, 10.968], [1.599, 8.296, 2.028], [3.524, 6.78, 5.134], [9.131, 5.042, 7.019], [5.202, 0.617, 3.806], [8.366, 2.554, 7.963], [4.298, 7.662, 2.605], [6.107, 1.363, 11.275], [7.417, 10.612, 2.615], [3.124, 2.608, 3.988], [11.064, 2.464, 6.924], [6.579, 5.265, 7.501], [4.731, 9.882, 6.255], [7.762, 1.963, 2.084], [1.366, 4.891, 4.138], [8.488, 6.19, 9.268], [2.341, 9.96, 11.184], [3.786, 3.269, 11.216], [8.364, 8.807, 0.165], [7.243, 7.52, 2.642], [5.084, 10.378, 1.105], [6.151, 5.506, 4.424], [1.28, 5.245, 10.505]], "Sr": [[2.04, 3.54, 5.926], [2.352, 8.518, 6.521], [8.848, 6.278, 4.144], [8.546, 6.37, 0.349], [0.503, 0.273, 6.111], [11.071, 6.06, 8.821], [3.843, 0.479, 10.677], [0.318, 9.605, 9.751], [5.778, 9.403, 4.151], [7.301, 10.531, 10.318], [5.701, 2.974, 4.584], [0.681, 0.72, 1.152], [9.174, 0.657, 3.662]]}}, "structure_relaxed_by_dft": {"cubic_cell_side_angstrom": 11.272, "positions_angstrom": {"Hf": [[5.589, 6.168, 2.581], [4.16, 0.292, 7.227], [9.464, 3.326, 6.093], [3.447, 8.455, 9.611], [7.438, 0.88, 6.977], [2.274, 6.601, 3.489], [3.052, 0.523, 3.746], [10.236, 1.913, 9.006], [7.912, 4.257, 8.918], [5.927, 3.382, 0.182], [3.279, 3.222, 2.023], [5.059, 6.131, 6.156], [9.374, 9.541, 6.683], [5.819, 9.025, 7.687], [9.129, 2.748, 0.947], [8.622, 9.109, 1.987], [2.037, 3.437, 10.192], [0.103, 4.15, 2.649], [0.2, 9.262, 3.391], [6.032, 0.702, 1.967], [7.969, 6.814, 7.376], [1.345, 6.876, 0.263], [4.603, 3.365, 8.013], [3.477, 9.118, 1.529]], "O": [[1.067, 11.219, 3.682], [7.879, 8.76, 8.101], [2.82, 0.811, 5.847], [9.19, 0.16, 7.995], [10.135, 4.012, 4.402], [9.381, 7.572, 6.203], [7.716, 10.556, 5.84], [6.48, 7.651, 6.176], [1.131, 7.909, 4.569], [5.285, 2.763, 2.063], [5.408, 9.055, 9.673], [0.865, 1.806, 9.774], [3.362, 7.439, 0.099], [3.375, 9.867, 3.392], [8.055, 2.099, 5.371], [3.201, 10.208, 8.408], [9.974, 7.932, 2.932], [4.313, 4.243, 6.231], [3.755, 5.115, 2.624], [5.943, 3.712, 9.421], [6.099, 11.085, 8.136], [5.569, 1.911, 6.793], [1.43, 3.269, 1.167], [1.003, 5.846, 1.905], [10.024, 3.819, 9.364], [9.593, 1.295, 10.823], [10.881, 7.388, 10.824], [9.689, 4.641, 1.665], [6.22, 5.244, 0.972], [3.687, 1.708, 8.629], [11.186, 9.569, 7.533], [4.365, 7.481, 7.796], [10.301, 10.341, 1.983], [10.574, 2.239, 2.28], [2.725, 4.091, 8.417], [3.09, 1.059, 1.736], [10.283, 10.079, 4.948], [1.684, 7.714, 9.042], [7.913, 3.776, 10.92], [1.564, 8.319, 1.989], [3.479, 6.736, 5.164], [9.072, 5.036, 6.97], [5.177, 0.633, 3.799], [8.342, 2.535, 7.931], [4.287, 7.64, 2.666], [6.145, 1.327, 11.236], [7.448, 10.618, 2.611], [2.989, 2.626, 3.893], [11.01, 2.367, 6.92], [6.538, 5.261, 7.491], [4.683, 9.861, 6.223], [7.755, 1.999, 2.072], [1.321, 4.948, 4.16], [8.478, 6.184, 9.229], [2.443, 9.818, 11.056], [3.82, 3.267, 11.141], [8.499, 8.876, 0.11], [7.244, 7.522, 2.57], [5.081, 10.331, 1.182], [6.152, 5.512, 4.412], [1.259, 5.184, 10.463]], "Sr": [[2.005, 3.537, 5.899], [2.322, 8.418, 6.593], [8.88, 6.252, 4.125], [8.57, 6.389, 0.328], [0.592, 0.192, 6.227], [11.059, 6.03, 8.758], [3.934, 0.402, 10.603], [0.088, 9.52, 9.893], [5.759, 9.405, 4.138], [7.416, 10.565, 10.191], [5.694, 2.993, 4.552], [0.702, 0.733, 1.13], [9.21, 0.693, 3.669]]}}, "run_times": ["melt and quench on the learned potential PET-MAD-S 1.6 (with VASP's single points, to correct its pressure), 6 runs (98 to 100 atoms): 5,362 to 25,077 s each on 4 vCPUs (AMD EPYC).", "r²SCAN+rVV10 relaxation in VASP, 6 runs (98 to 100 atoms): 367 to 4,368 s each on 16 vCPUs (AMD EPYC, Intel Xeon).", "r²SCAN response to a field in VASP, 4 runs (98 to 100 atoms): 1,172 to 2,372 s each on 16 vCPUs (AMD EPYC, Intel Xeon).", "r²SCAN+rVV10 force constants in VASP, 4 runs (98 to 100 atoms): 649 to 926 s each on 16 vCPUs (AMD EPYC, Intel Xeon).", "r²SCAN+rVV10 elastic constants in VASP, 5 runs (98 to 100 atoms): 997 to 2,417 s each on 16 vCPUs (AMD EPYC, Intel Xeon).", "HSE06 levels in VASP, 4 runs (98 to 100 atoms): 327 to 463 s each on 16 vCPUs (AMD EPYC).", "r²SCAN optical spectrum in VASP, 4 runs (98 to 100 atoms): 571 to 1,067 s each on 16 vCPUs (AMD EPYC, Intel Xeon).", "r²SCAN+rVV10 elastic constants in VASP, with no result: 1,559 s on 16 vCPUs (AMD EPYC)."]}